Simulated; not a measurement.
{"formula": "TiW3", "space_group": "Immm", "property": "orbital make-up of the electronic states", "method": {"name": "r²SCAN, with Löwdin's projections of the states", "program": "our DFT code", "known_error": "In our tests on 61 crystals, our DFT code and VASP agreed within 0.05 eV on a centre and 1 point on a share nine times in ten, but another choice of orbitals often changes a share by 10 to 60% of itself, and typically moves a centre by 0.1 eV, or by 0.3 for an early metal's d and 0.7 for a metal's p."}, "notes": ["Our DFT code projects the states on free atoms' orbitals, made orthogonal by Löwdin's method, and our own script averages over energy, so counts and shares are approximate.", "A shell's centre is the mean energy of the middle 80% of its filled states, over all its element's atoms, and its marks are the means around their 10% and 90% points. Its count includes its share of the bonds, so a formally empty shell has one too.", "Energies are from the Fermi level, and states are counted down to −17 eV. A shell may have gaps between its marks, so its centre is a mean and needn't be a level. Weight in a distant band can pull a mark far out, and the centre too.", "Densities of states are of both spins, and are converged to about 5%, except beside narrow peaks and in dips. Those at the Fermi level are averaged over about 0.1 eV, so beside a steep edge they take in its tail.", "The rest of the states lies in shells that aren't named, such as most elements' outer s, or in no orbital, as between the atoms. Most metals' empty p shells aren't projected on, so their neighbours' counts and shares take in part of that weight.", "These states are calculated without spin–orbit coupling, which would split W 5d."], "structure": {"cell": {"a": 3.159, "b": 4.448, "c": 9.016}, "sites": [["Ti", "2a", 0, 0, 0], ["W", "2c", 0.5, 0.5, 0], ["W", "4j", 0.5, 0, 0.2562]], "relaxed_in": "r²SCAN", "starting_structure": "a calculated one, made by putting other elements into a structure from the Materials Project or the Crystallography Open Database and relaxing it with the learned potential PET-OMat"}, "values": {"filled_shells": {"Ti 3d": {"electrons_per_atom": 2.9, "centre_eV": -1.69, "lower_mark_eV": -4.1, "upper_mark_eV": -0.3}, "W 5d": {"electrons_per_atom": 5.0, "centre_eV": -2.39, "lower_mark_eV": -4.4, "upper_mark_eV": -0.7}}, "states_at_the_fermi_level_per_eV_per_atom": 0.74, "mean_states_per_eV_per_atom_in_ranges_from_the_fermi_level": {"−1.5 to 0 eV": 1.13, "−0.3 to 0 eV": 0.79, "0 to 0.3 eV": 0.62, "0 to 1.5 eV": 0.46}, "shares_at_the_fermi_level_percent": {"W 5d": 50, "Ti 3d": 34, "the rest": 16}, "states_at_the_fermi_level_per_eV_per_atom_of_its_element": {"Ti 3d": 0.99, "W 5d": 0.49}}, "ground_state": {"method": "r²SCAN", "program": "our DFT code", "energy_above_hull_meV_per_atom": 23, "magnetic_order": "none"}, "notes_on_the_results": {"notes": ["Within 1.5 eV of the Fermi level the density of states, per eV and atom and averaged over about 0.1 eV, is highest (1.49) at −1.15 eV. It stays above half of that from −2.83 to −0.03 eV. Within 1.5 eV of the Fermi level it is lowest (0.34) at +0.70 eV."]}, "run_times": {"this_property": ["Our DFT code, r²SCAN single point with density of states (4 atoms, 12×12×12 k-mesh, 22×22×22 k-mesh for the density of states): 18 s on 16 vCPUs (AMD EPYC)."]}}